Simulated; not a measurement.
{"formula": "MgAl2O4", "space_group": "Fd-3m", "property": "an error bar on a formation energy", "method": {"name": "BEEF-vdW's ensemble, starting from the crystal as relaxed in r²SCAN", "program": "VASP 6.6.1", "settings": {"compare": "elements"}, "run_in": "BEEF-vdW", "as_run": ["Energies in BEEF-vdW, by VASP. Each spread is one standard deviation over its ensemble of functionals, with the structures and densities held.", "The crystal was relaxed again in BEEF-vdW, and its volume grew by 3.5%."], "by_quantity": ["formation energy: BEEF-vdW, with its ensemble's spread"], "in_general": "The crystal, its elements and competing phases are relaxed in BEEF-vdW, a trained functional with an ensemble of variants (Wellendorff et al., 2012). Of our 124 nonmagnetic compounds, 65% had a measured enthalpy within one spread. BEEF-vdW's formation enthalpies were 0.18 eV per atom too shallow for insulators, 0.12 for carbides, nitrides and borides, and about right for intermetallics. The spread misses errors that all variants share, as in NiO. VASP gives the energies, their parts, forces and stresses, and ASE makes the ensemble's members from the parts. Our own scripts step the structures to their minima, take differences between phases, and work out the members' spread and shares."}, "notes": ["Energies in BEEF-vdW, by VASP. Each spread is one standard deviation over its ensemble of functionals, with the structures and densities held.", "It wasn't set against any competing phase."], "structure": {"origin_choice": 2, "cell": {"a": 8.084}, "sites": [["Mg", "8a", 0.125, 0.125, 0.125], ["Al", "16d", 0.5, 0.5, 0.5], ["O", "32e", 0.2636, 0.2636, 0.2636]], "relaxed_in": "r²SCAN", "starting_structure": "a measured one from the Crystallography Open Database"}, "values": {"formation_energy_in_BEEF-vdW_in_eV_per_atom": -2.998, "spread_of_the_formation_energy_over_BEEF-vdW's_ensemble_in_eV_per_atom": 0.368}, "notes_on_the_results": {"notes": ["The crystal was relaxed again in BEEF-vdW, and its volume grew by 3.5%.", "Formation energy: −2.998 eV per atom, with a spread of 0.368, from hcp Mg (space group P6_3/mmc), fcc Al (space group Fm-3m) and O₂ molecules."], "on_the_method": {"uncertainty_of_the_calculation": {"formation energy": "0.37 eV per atom"}}}, "run_times": {"this_calculation": ["VASP, BEEF-vdW single point, 2 runs (14 atoms): 28 s (4×4×4 k-mesh, light settings) and 38 s (5×5×5 k-mesh) on 16 vCPUs (AMD EPYC).", "The learned potential PET-OMat, finite-difference Hessian to precondition DFT's relaxation (14 atoms): 9 s on 4 vCPUs (AMD EPYC).", "VASP, BEEF-vdW relaxation (14 atoms, 4×4×4 k-mesh, 3 steps): 81 s on 16 vCPUs (AMD EPYC).", "VASP, BEEF-vdW single point with its error ensemble, 4 runs: from 16 s (1 atom, 19×19×19 k-mesh) to 4.4 min (2 atoms, 1 k-point, spin-polarised) on 16 vCPUs (AMD EPYC), summing to 5.6 min.", "Together these used 2.1 vCPU-hours."]}}